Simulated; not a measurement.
{"formula": "Sr2YbTaO6", "space_group": "P2_1/c", "property": "effective masses", "method": {"name": "r²SCAN without spin–orbit coupling or phonons, as the bare bands' conductivity masses, averaged over each edge's carriers at 300 K", "program": "The DFT code and BoltzTraP2 26.3.1"}, "notes": ["A carrier's mass is the harmonic mean over directions.", "The distance to the next band is the least at one k-point, among the states within 0.1 eV of the edge.", "Spin–orbit coupling on its heavy atoms can change the masses markedly.", "The moments are held in their order, which a real crystal may have lost at 300 K. Another order, even of nearly the same energy, can halve or double a heavy mass.", "Values are capped at 50 mₑ. A heavier mass is only rough, and the interpolation's noise can make it far too light.", "The remaining notes are on the crystal's structure and ground state.", "r²SCAN binds trivalent Yb too weakly, by about 0.6 eV for each Yb atom beyond its usual error, and divalent YbCl₂ by 0.4, in our tests against measurement. It also puts Yb's filled 4f levels too high, which narrows the gap of a compound of divalent Yb or closes it.", "Beside the open 4f shell of trivalent Ce, Eu or Yb, the gap in r²SCAN usually opens at the 4f levels, and was 4 to 8 times too narrow in our tests on five oxides.", "With spin–orbit coupling a gap in r²SCAN is usually too narrow, so it needn't be nearer the real one than the gap without.", "r²SCAN can choose the wrong magnetic order, or give one to a crystal that really has none."], "caution": "Some of these results are doubtful; see the notes after them.", "values": {"electron_mass_mₑ": "over 50", "electron_masses_by_direction_mₑ": {"normal to the ab plane": 28, "along b": "over 50", "along a": "over 50"}, "electron_density_of_states_mass_mₑ": 22, "effective_density_of_conduction_states_at_300_K_per_cm3": 2.5e+21, "distance_to_the_next_conduction_band_of_its_spin_eV": 0.0, "hole_mass_mₑ": 17, "hole_masses_by_direction_mₑ": {"normal to the ab plane": 7.7, "along b": 25, "along a": "over 50"}, "hole_density_of_states_mass_mₑ": 11, "effective_density_of_valence_states_at_300_K_per_cm3": 9e+20, "distance_to_the_next_valence_band_of_its_spin_eV": 0.0}, "structure": {"cell": {"a": 5.789, "b": 5.831, "c": 10.049, "beta": 125.38}, "sites": [["Sr", "4e", 0.2427, 0.0326, 0.7499], ["Yb", "2a", 0, 0, 0], ["Ta", "2d", 0.5, 0, 0.5], ["O", "4e", 0.1897, 0.2025, 0.4618], ["O", "4e", 0.258, 0.7266, 0.4575], ["O", "4e", 0.3393, 0.0215, 0.2633]], "relaxed_in": "r²SCAN", "starting_structure": "a calculated one from the Materials Project"}, "ground_state": {"method": "r²SCAN", "program": "dft", "energy_above_hull_meV_per_atom": 0, "magnetic_order": "antiferromagnetic", "kind_of_order_is_decided_in_this_method": false}, "notes_on_the_results": {"notes": ["Electrons: 27.8 mₑ normal to the ab plane, 63 along b and 1100 along a, with a harmonic mean of 57. Their density-of-states mass, with all bands and valleys, is 21.8 mₑ. At the edge's own wavevector, the next band of its spin lies 0.02 eV higher. Among the states within 0.1 eV of the edge, that vertical distance falls to zero.", "Holes: 7.71 mₑ normal to the ab plane, 24.8 along b and 120 along a, with a harmonic mean of 16.8. Their density-of-states mass, with all bands and valleys, is 10.9 mₑ. At the edge's own wavevector, the next band of its spin lies 0.04 eV lower. Among the states within 0.1 eV of the edge, that vertical distance falls to zero.", "The gap of these bands, 1.01 eV, is well under HSE06's, 5.19, so their edges may be other states than the real ones, or have other shapes.", "The magnetic cell is twice as large as the crystal's primitive cell. That folds the bands, so the next band can be the same one, brought from another wavevector.", "The remaining notes are on the crystal's structure and ground state.", "Learned potentials relaxed some other structures of this formula and put them higher, and DFT didn't calculate them, so one may still be lower.", "The magnetic order is undecided, since the states that were compared may fill their orbitals differently.", "The ground state's band edges weren't searched for again with spin–orbit coupling, so its gap with that may be too wide."], "on_the_method": {"known_error": "We have no test on magnets or on bands as narrow as its electrons' and holes', whose masses depend strongly on the functional, and whose real carriers often hop as small polarons."}}, "run_times": {"this_property": ["r²SCAN single point with band energies, 7 runs (40 atoms, 80 k-points, spin-polarised): from 12 min (bands at 1 k-point) to 28 min (bands at 160 k-points) on 16 vCPUs (AMD EPYC), summing to 2.5 h.", "BoltzTraP2, band interpolation and Boltzmann transport (40 atoms, 16 bands, 81 irreducible k-points): 4 s on 4 vCPUs (Intel Xeon).", "Together these used 40 vCPU-hours."]}}